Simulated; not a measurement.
{"formula": "YSc5N6", "space_group": "C2/m", "property": "point defect", "of": {"defect": "Zr on Sc's site", "site": ["Sc", "4h", 0, 0.1689, 0.5]}, "method": {"name": "HSE06 supercell at one k-point, with the atoms held where r²SCAN left them after a search in PBEsol, and corrected for its size", "program": "VASP 6.6.1, with our DFT code for the band gap and the permittivities, and pydefect 0.10.1 for the correction"}, "notes": ["Charges from +1 to −1 were calculated, in a supercell of 72 atoms whose images lie 9.7 Å apart. There, at one mean-value k-point, away from Γ, VASP relaxed twelve defect structures with PBEsol, and then, with r²SCAN, the best at each charge that the defect held. A relaxation stops, often at its first step in the second functional, once it is predicted to gain under 4 meV more in the first or 8 meV in the second, and that gain is counted. One that runs out of steps may have up to 50 meV left. The size correction (after Kumagai and Oba) uses a static permittivity of 61 to 68 by axis. Of three sites it is on the one that is lowest at a charge of +1, by 0.00 and 0.03 eV in PBEsol. Its other charges were started only there, and on another site its levels may differ.", "Only the nearest neighbours are listed, so longer bonds may be left out.", "A shallow level's depth isn't the hybrid's own, since the model takes its mass and permittivity from the study in r²SCAN."], "caution": "Some of these results are doubtful; see the notes after them.", "structure": {"cell": {"a": 5.6, "b": 9.701, "c": 5.595, "beta": 109.46}, "sites": [["Y", "2a", 0, 0, 0], ["Sc", "2d", 0, 0.5, 0.5], ["Sc", "4g", 0, 0.3337, 0], ["Sc", "4h", 0, 0.1689, 0.5], ["N", "4i", 0.2582, 0, 0.7446], ["N", "8j", 0.2434, 0.3284, 0.7453]], "relaxed_in": "r²SCAN", "starting_structure": "a calculated one from the Alexandria database"}, "values": {"host_band_gap_eV": 0.95, "stable_charges": [1, 0], "further_charges_may_be_stable": true, "transition_levels": [{"charges": "+1/0", "above_valence_band_eV": 0.95, "below_conduction_band_eV": 0.0, "kind": "shallow donor"}]}, "ground_state": {"method": "r²SCAN", "program": "our DFT code", "energy_above_hull_meV_per_atom": 39, "magnetic_order": "none"}, "notes_on_the_results": {"notes": ["VASP then ran HSE06 on two of the defect's structures and on the perfect cell, with the atoms held. Those are the states that were stable in r²SCAN or might become so, with any other spin that lay lowest in PBEsol but that neither of the two could hold, and the hybrid hasn't tested any other charge. The valence-band top is the perfect cell's highest level, moved by r²SCAN's step from its k-point to the true top, and the gap of 1.0 eV is HSE06's by our DFT code.", "As the Fermi level rises through the gap, the defect's charge goes from +1 to 0. (+1/0) is shallow: no deeper state of its electron was found, and a hydrogen-like model with a calculated band mass of 0.25 free-electron masses binds it by under 0.01 eV. No negative state was found to be stable in the gap.", "Counting from the valence-band top, the study from r²SCAN's energies, in the same gap, has (+1/0) shallow, under 0.01 eV from the conduction-band bottom by a hydrogen-like model.", "At a charge of +1, it has 6 N at 2.20 to 2.28 Å, where Sc had 6 N at 2.21 to 2.31 Å.", "In HSE06 some of the charge is in a band at a charge of 0, so that state is left out.", "Where Zr has a partly filled d or f shell, its levels are less sure, since its structures and spins come from semilocal functionals, and a hybrid too can misplace such a shell. At a charge of −1 the extra electrons spread widely from each of the search's usual starting structures that settled in PBEsol, whose conduction band lies too low. So four distorted starting structures were relaxed again at a k-point where that band lies 0.75 eV higher. None gave a settled structure with those electrons localised in the gap. A DX centre isn't ruled out.", "These further numbers aren't settled. A state at a charge of 0 isn't counted, since some of the charge is in a band. If it is counted, then by HSE06's own states, at +1 and 0, (+1/0) lies 0.29 eV inside the conduction band. The energy of so spread an electron depends on the cell. At its one k-point, the perfect crystal's lowest empty level lies 0.54 eV above the conduction-band bottom, and the electron gains up to 0.15 eV by exchange with itself.", "The remaining notes are on the crystal's structure and ground state.", "In r²SCAN, a gap as narrow as this crystal's is often half the real one, or less."], "on_the_method": {"known_error": "Twenty donors' levels were 0.13 eV from measured ones on average, but the eight deeper than 0.1 eV were 0.3 off and the worst 1.2."}}, "run_times": {"this_property": ["Our DFT code, r²SCAN single point (12 atoms, 4×4×4 k-mesh): 7 s on 4 vCPUs (Intel Xeon 6975P-C).", "Our DFT code, HSE06 single point with band energies (12 atoms, 5×5×5 k-mesh, bands at 2 k-points): 1.9 min on 16 vCPUs (Intel Xeon).", "Our DFT code, r²SCAN single point with band energies (12 atoms, 135 k-points, bands at 4 k-points): 12 s on 4 vCPUs (Intel Xeon 6975P-C).", "Our DFT code, r²SCAN DFPT Γ-point phonons, permittivity and Born charges with their ground state (12 atoms, 180 k-points, 8×8×8 k-mesh for the density and further k-points of its own for the field's response): 1.9 min on 16 vCPUs (AMD EPYC).", "pydefect, finite-size charge corrections, 12 runs: 2 to 3 s each on 4 vCPUs (AMD EPYC), summing to 29 s.", "Its runs, timed or not, include those on the perfect crystal, and the semilocal search for the defect's structures."]}}